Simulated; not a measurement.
{"formula": "CaRu2Sn2B", "space_group": "P4/mmm", "property": "plasma frequency and Fermi velocity", "method": {"name": "r²SCAN", "program": "The DFT code and BoltzTraP2 26.3.1", "known_error": "In our tests on 28 metals, its plasma frequencies missed the measured ones by 13% in the median and were mostly too high, most of all in the magnets Fe and FeSn, at 1.7 and 2.6 times the measured."}, "notes": ["BoltzTraP2 interpolated the bands from 1152 irreducible k-points. The sums over the Fermi surface are at 300 K, without spin–orbit coupling. The plasma frequency is Drude's, unscreened. All electrons are taken to have one mean free path λ, which isn't calculated. Correlations that make electrons heavier are left out."], "values": {"plasma_frequency_eV": 3.28, "rms_fermi_velocity_1e5_m_per_s": 4.78, "resistivity_times_mean_free_path_1e-16_ohm_m2": 24.0, "lowest_plasma_frequency_eV": 3.11, "highest_plasma_frequency_eV": 3.61, "resistivity_times_mean_free_path_along_best_axis_1e-16_ohm_m2": 20.4, "resistivity_times_mean_free_path_along_worst_axis_1e-16_ohm_m2": 26.4}, "structure": {"cell": {"a": 4.239, "c": 6.143}, "sites": [["Ca", "1a", 0, 0, 0], ["Ru", "2e", 0, 0.5, 0.5], ["Sn", "2h", 0.5, 0.5, 0.2318], ["B", "1b", 0, 0, 0.5]], "relaxed_in": "r²SCAN", "starting_structure": "a calculated one from the Alexandria database"}, "ground_state": {"method": "r²SCAN", "program": "dft", "energy_above_hull_meV_per_atom": 42, "magnetic_order": "none"}, "notes_on_the_results": {"notes": ["The plasma frequency is 3.11 eV in the ab plane and 3.61 along c, with a root mean square of 3.28. On their own k-mesh, these sums have 0.33 states per eV and atom at the Fermi level.", "The resistivity times λ is 26.4 × 10⁻¹⁶ Ω m² in the ab plane and 20.4 along c, with a harmonic mean of 24.0."]}, "run_times": {"this_property": ["r²SCAN single point with band energies, 5 runs (6 atoms, 392 k-points): from 10 s (bands at 75 k-points) to 19 s (bands at 320 k-points) on 4 vCPUs, summing to 74 s.", "r²SCAN single point with band energies, 2 runs (6 atoms, 392 k-points): 6 s (bands at 432 k-points) and 7 s (bands at 1,152 k-points) on 16 vCPUs (AMD EPYC).", "BoltzTraP2, band interpolation and Boltzmann transport, 4 runs (6 atoms, 3 bands): from 3 s (75 irreducible k-points) to 11 s (1,152 irreducible k-points) on 4 vCPUs (AMD EPYC), summing to 21 s.", "Together these used 9.8 vCPU-minutes."]}}